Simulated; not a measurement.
{"formula": "MgGeP2", "space_group": "I-42d", "property": "point defect", "of": {"defect": "Li on Mg's site"}, "method": {"name": "r²SCAN supercell at one k-point, searched from several starting structures in PBEsol, corrected for its size, and set against HSE06's band edges", "program": "VASP 6.6.1, with our DFT code for the band edges and the permittivity, and pydefect 0.10.1 for the correction", "known_error": "Twenty-four acceptors' levels were 0.26 eV from measured ones on average, and mostly too deep, and localised holes were up to 0.8 eV too deep; formation energies were 0.5 eV off for Schottky and Frenkel pairs, nearly all in halides, and a like calculation of neutral oxygen vacancies was 0.8 eV off."}, "notes": ["Charges from +3 to −1 were calculated, in a supercell of 48 atoms whose images lie 10.5 Å apart. There, at one mean-value k-point, away from Γ, VASP relaxed 16 defect structures with PBEsol, and then, with r²SCAN, the best at each charge that the defect held. A relaxation stops, often at its first step in the second functional, once it is predicted to gain under 4 meV more in the first or 8 meV in the second, and that gain is counted. One that runs out of steps may have up to 50 meV left. The size correction (after Kumagai and Oba) uses a static permittivity of 10.4 to 11.0 by axis.", "The remaining notes are on the crystal's structure and ground state.", "The gap in r²SCAN is typically 20 to 30% too narrow, by our tests."], "caution": "Some of these results are doubtful; see the notes after them.", "values": {"host_band_gap_eV": 2.11, "stable_charges": [0, -1], "further_charges_may_be_stable": true, "transition_levels": [{"charges": "0/-1", "above_valence_band_eV": 0.12, "below_conduction_band_eV": 1.99}], "formation_energy_with_fermi_level_at_valence_band_top_eV": {"+2": 2.41, "+1": 1.96, "0": 1.65, "-1": 1.77}, "formation_energy_with_fermi_level_in_mid_gap_eV": 0.72, "growth_for_these_energies": {"favours_the_defect": "most", "chemical_potentials_from_elements_at_0_K_eV": {"Li": -1.27, "Mg": -1.25}, "in_equilibrium_with": ["solid Mg₃P₂ from the Materials Project", "solid MgP₄ from the Materials Project", "solid LiMgP from the Materials Project"]}, "unpaired_electrons": {"0": 1, "-1": 0}}, "structure": {"cell": {"a": 5.765, "c": 10.616}, "sites": [["Mg", "4a", 0, 0, 0], ["Ge", "4b", 0, 0, 0.5], ["P", "8d", 0.2804, 0.25, 0.125]], "relaxed_in": "r²SCAN", "starting_structure": "a calculated one from the Materials Project"}, "ground_state": {"method": "r²SCAN", "program": "our DFT code", "energy_above_hull_meV_per_atom": 4, "magnetic_order": "none"}, "notes_on_the_results": {"notes": ["Aligned by the mean electrostatic potential, HSE06's valence-band top lies 0.28 eV below r²SCAN's, and its conduction-band bottom 0.09 eV above r²SCAN's, whose gap is 1.74 eV with the supercell's settings. Unless it is said below, a deep level stays put while those edges move, so its depth changes by that edge's shift.", "At the level (0/−1) the hole is localised on a single P (one with 2 Ge, 1 Li and 1 Mg neighbours), though it is at the point of spreading. Its energy is taken from the orbital that it empties, in the distorted cell with that orbital filled, since r²SCAN would spread it out, and moves with the valence-band top from r²SCAN to HSE06. In our tests holes that spread this far over their neighbours came out 0.2 to 0.3 eV too deep in a cell of the usual size. So this acceptor may really be shallow. It isn't known whether the defect can turn positive, since no starting structure put a second hole into the first one's distortion.", "At a charge of −1, it has 4 P at 2.45 Å, where Mg had 4 P at 2.54 Å. At a charge of 0 the defect has the localised hole. 43% of its orbital is on one P, with 14% in all on two more P nearby. The first P's 2 bonds to Ge, of 2.32 Å, lengthen by 0.08 Å, its bond to Li, of 2.45 Å, lengthens by 0.19 Å, and its bond to Mg, of 2.53 Å, lengthens by 0.24 Å.", "At a charge of +1 it or the atoms near it can rearrange, but the best such structure that was found misses being stable by 0.31 eV where it comes nearest: it has 4 P at 2.33 to 2.48 Å, where Mg had 4 P at 2.54 Å, and lies 0.5 Å off the site, and one P atom has moved 1.2 Å off its site, and two P have formed a bond of 2.27 Å.", "These energies put the crystal 4 meV per atom above its competing phases of other formulas, which is within the functional's error, so it is taken as level with them, which narrows the chemical potentials' range or fixes them.", "These further numbers aren't settled. The distortion that traps the hole costs 0.47 eV, so that its light would peak at 1.52 eV.", "With the Fermi level at the valence-band top, the formation energy is 3.20 eV at a charge of +3. By these runs that charge is never stable, and in a larger cell the defect may not keep it.", "With the Fermi level less than 0.34 eV below the conduction-band bottom its energy is below zero, so it would form until it had pushed the Fermi level back.", "At a charge of +2, where it isn't stable, the last carriers may be the band's own, which only so small a cell holds near the defect. Only the nearest neighbours are listed, so longer bonds may be left out."]}, "run_times": {"this_property": ["Our DFT code, r²SCAN single point (8 atoms, 75 k-points): 6 s on 4 vCPUs (AMD EPYC).", "Our DFT code, HSE06 single point with band energies (8 atoms, 75 k-points, bands at 2 k-points): 31 s on 16 vCPUs (AMD EPYC).", "Our DFT code, r²SCAN single point with band energies (8 atoms, 5×5×5 k-mesh, bands at 4 k-points): 6 s on 4 vCPUs (AMD EPYC).", "Our DFT code, r²SCAN DFPT Γ-point phonons, permittivity and Born charges with their ground state (8 atoms, 5×5×5 k-mesh, further k-points of its own for the field's response): 55 s on 4 vCPUs (AMD EPYC 9R45).", "pydefect, finite-size charge corrections, 20 runs: 2 to 3 s each on 4 vCPUs, summing to 42 s.", "Its runs, timed or not, include those on the perfect crystal, and any on an element, but not those behind its hull of competing phases."]}}